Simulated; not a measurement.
{"fragment": "CH3NH2", "formula": "CH5N", "face": "D0₂₃-ZrAl₃(110)", "about": "Part of a network of reactions for the thermal atomic layer deposition of ZrAl3 on itself. The slab was cut from the crystal at rev-vdW-DF2's lattice (a = 4.007, c = 17.296 Å), and is 8.6 Å thick, with its lowest 57% of atoms held and Al outermost. In rev-vdW-DF2 it had the lowest surface energy of 26 endings of 5 low-index faces that aren't polar, each in its smallest cell, at chemical potentials midway between those of the film's equilibria with its two neighbouring solids. In rev-vdW-DF2's tests of this slab with Cl, CO and an adatom, a finer k-mesh than the energies' moved an energy of adsorption by up to 0.03 eV (1.9%), a wider cell (where the site was the same) by 0.01 eV (0.7%), and more held layers by 0.05 eV (3.6%), where the percentages are of those energies' mean size. The film is taken to be this form of the crystal, though it may grow in another, or be amorphous.", "method": "Plane-wave PAW DFT. rev-vdW-DF2 made the structures and vibrations, from starts that learned potentials proposed, and r²SCAN+rVV10, optB88-vdW and RPBE are single points on those structures. optB88-vdW is close kin to rev-vdW-DF2, so their agreement shows little, and RPBE has no dispersion, so it binds large fragments too weakly. A star marks what is adsorbed. Each fragment is alone in its cell on a clean face, where a film that grows is crowded and rough. Energies are electronic, with no zero-point energy unless they say so. The slab is Al66Zr18, with its lowest 48 atoms held, in a cell of 1.47 nm² by 25 Å, with a dipole correction. Its k-mesh is 2×2 shifted for structures and 3×3 shifted for energies, which are extrapolated from a Gaussian smearing of 0.2 eV. Each energy had a search for lower electronic states. rev-vdW-DF2's also tested for a magnet, and the other methods have spin only where it found one. Free molecules and solids were relaxed in rev-vdW-DF2 too, in cells and meshes of their own, and each method has one cutoff for them and the slab. Atoms count as bonded within 1.22 times the sum of their covalent radii plus 0.1 Å, and hollows of different stacking aren't told apart. Wavenumbers are with the slab held still, so by the reduced mass the stretch of a bond to one of its atoms is too low, by up to about half where that atom is much the lighter.", "search": "The learned potential PET-MAD relaxed 40 starts, which were made by docking it at random sites. It then tried 16 changes to the lowest. Another learned potential relaxed 96 more starts. DFT relaxed 4 of the proposed structures.", "known_errors": ["Against 9 binding energies of H, O and small molecules on Ru, Rh and Ir, derived from measurements, the mean absolute error was 0.33 eV (29% of the mean size) in rev-vdW-DF2, 0.49 (43%) in r²SCAN+rVV10, 0.33 (29%) in optB88-vdW and 0.29 (25%) in RPBE. In rev-vdW-DF2, all of them were too strong. RPBE's error is mostly that of NH₃ and two alkanes, which it binds too weakly or not at all. In rev-vdW-DF2, 7 differences between them of over 0.2 eV (0.61 on average) were 25% off, and 100% had the right sign. So rev-vdW-DF2 missed our pass mark (0.2 eV and 25%, with differences under 50% off and 85% right in sign). Trends between faces are barely tested. No measured case had a halogen, a precursor or a large ligand, or was on Mo or a compound.", "A random 75 early fragments were searched again, about three times as hard and from another seed. In rev-vdW-DF2 that found a state over 0.1 eV lower (3% of a mean formation energy) in 6 of them, by at most 0.8 eV. The larger ones among them had had about 50 to 65 starts on PET-MAD, where later ones have 112."], "adsorption_energy_eV": {"reaction": "CH3NH2(g) → CH3NH2*", "rev-vdW-DF2": -1.14, "r²SCAN+rVV10": -1.26, "optB88-vdW": -1.15, "RPBE": -0.68, "range": "0.58 eV, 55% of their mean size (0.12 eV without RPBE)", "signs": "agree"}, "formation_energy_eV": {"reaction": "CH4(g) + NH3(g) → CH3NH2* + H2(g)", "rev-vdW-DF2": -0.1, "r²SCAN+rVV10": -0.11, "optB88-vdW": -0.13, "RPBE": 0.48, "range": "0.61 eV, 298% of their mean size (0.03 eV without RPBE)", "signs": "differ, but only by RPBE's"}, "desorption": {"about": "Whole, by detailed balance with an ideal gas, assuming that every collision sticks with no barrier, on 15 sites a nm². It may react sooner. The adsorbate's atoms vibrate harmonically on a rigid slab, with imaginary modes and those under 50 cm⁻¹ raised to that, which understates the entropy of what is loosely bound.", "°C": [200, 300, 400], "rev-vdW-DF2_zero_point_change_on_adsorbing_eV": 0.08, "free_energy_of_adsorption_at_10_Pa_eV": {"rev-vdW-DF2": [0.11, 0.36, 0.6], "r²SCAN+rVV10": [0.0, 0.24, 0.48], "optB88-vdW": [0.1, 0.34, 0.58], "RPBE": [0.58, 0.82, 1.06]}, "log10_rate_constant_per_s": {"rev-vdW-DF2": [5.4, 7.2, 8.5], "r²SCAN+rVV10": [4.1, 6.2, 7.7], "optB88-vdW": [5.2, 7.1, 8.4], "RPBE": [10.3, 11.3, 12.0], "range": [6.2, 5.1, 4.3], "range_without_RPBE": [1.3, 1.0, 0.8]}}, "in_rev-vdW-DF2": {"bonded": "N to 1 Al", "bonds_to_the_slab_Å": {"N5–Al(s)": [2.07]}, "own_bonds_Å": {"C1–H2": 1.1, "C1–H3": 1.1, "C1–H4": 1.1, "C1–N5": 1.49, "N5–H6": 1.03, "N5–H7": 1.03}, "bader_charge_e": -0.08, "bader_charges_e": {"C1": 0.29, "H2": 0.03, "H3": 0.04, "H4": 0.01, "N5": -1.18, "H6": 0.37, "H7": 0.37}, "work_function_eV": {"clean": 4.21, "with_it": 3.47}, "largest_move_of_a_slab_atom_Å": 0.09, "wavenumbers_cm-1": "58 66 117 188 214 335 583 967 973 995 1194 1287 1403 1444 1452 1568 2949 3026 3036 3306 3377", "structure_Å": "C1 0.00 0.00 2.83; H2 0.95 0.42 2.47; H3 -0.04 -1.06 2.54; H4 -0.06 0.09 3.92; N5 -1.11 0.72 2.15; H6 -2.02 0.35 2.46; H7 -1.10 1.71 2.41; Al(s) -1.12 0.62 0.08"}, "run_times": ["a search for a fragment's poses with the learned potential PET-MAD (91 atoms): 145 s on 16 vCPUs (AMD EPYC).", "relaxations with a learned potential, and not DFT (91 atoms): 18 s on one shared H100.", "rev-vdW-DF2 relaxation of a slab, 5 runs (84 to 91 atoms): 34 to 423 s each on 16 vCPUs (AMD EPYC, Intel Xeon).", "rev-vdW-DF2 single point on a slab, with a search for lower electronic states, 3 runs (84 to 91 atoms): 63 to 272 s each on 16 vCPUs (AMD EPYC, Intel Xeon).", "r²SCAN+rVV10 single point on a slab, with a search for lower electronic states, 2 runs (84 to 91 atoms): 99 to 329 s each on 16 vCPUs (AMD EPYC, Intel Xeon).", "optB88-vdW single point on a slab, with a search for lower electronic states, 2 runs (84 to 91 atoms): 36 to 56 s each on 16 vCPUs (AMD EPYC).", "RPBE single point on a slab, with a search for lower electronic states, 2 runs (84 to 91 atoms): 31 to 54 s each on 16 vCPUs (AMD EPYC, Intel Xeon).", "rev-vdW-DF2 force constants of an adsorbate by finite differences in the DFT code, 2 runs (91 atoms): 278 to 1,238 s each on 16 vCPUs (AMD EPYC, Intel Xeon)."]}